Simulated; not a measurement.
{"formula": "Zr5Co2Pt", "space_group": "I4/mcm", "property": "relaxed structure and formation energy", "method": {"name": "r²SCAN", "program": "dft", "known_error": "On alloys and other crystals with few anions or none in our tests, it missed measured formation enthalpies by 0.05 eV per atom and volumes by 1.5% on average. Its competing phases and elements may have used any of our builds. Put on one zero, their energies agreed within 0.13 meV per atom in nine of ten, but about one magnetic run in fifty ended in another state."}, "notes": ["A learned potential took the relaxation's first steps, and DFT finished it. No distortion of lower symmetry was looked for, except any that an order of spins or orbitals brings, so the crystal may be unstable against one.", "The values with spin–orbit coupling rest on a further run, with no atom moved. All the others leave it out.", "The hull is built from a list of measured and predicted phases of these elements, in the same method. Most of those were relaxed by a learned potential and then loosely by DFT, which in a few left the potential's cell as it was.", "In our tests the cohesive energies of 22 transition metals missed by 0.4 eV per atom on average, and a compound carries its elements' errors in proportion.", "The states at the Fermi level are averaged over about 0.1 eV.", "A label such as Zr1 counts that element's sites, in the structure's order.", "The formation energy is relative to ω-Zr (lower in r²SCAN than its usual form), ferromagnetic fcc Co (lower in r²SCAN than its usual form) and fcc Pt.", "Our list of phases has no other structure of this formula, so none was compared.", "r²SCAN puts the magnetic metals Cr, Fe and Co too low in energy beside many of their compounds, so one that has been made can seem unstable, most of all where that element is among its competing phases. In our tests, the formation energies of CoSb, Co₂P, Zr₂Co, HfCo₂, FeGe, FeSi and Cr₃Si lay about 0.1 to 0.2 eV per atom above measured ones, but those of Pt's alloys with Cr or Fe (CrPt₃, FePt, FePt₃ and Fe₃Pt) lay about as far below."], "values": {"formation_energy_eV_per_atom": -0.406, "energy_above_hull_meV_per_atom": 68, "cohesive_energy_eV_per_atom": 5.85, "band_gap_eV": 0.0, "states_at_fermi_level_per_eV_per_atom": 1.06, "unenhanced_sommerfeld_coefficient_mJ_per_K2_per_mol_of_atoms": 2.49, "density_g_per_cm3": 8.63, "volume_Å3_per_atom": 18.5, "magnetic_order": "none", "formation_energy_with_spin_orbit_eV_per_atom": -0.411, "band_gap_with_spin_orbit_eV": 0.0, "states_at_fermi_level_with_spin_orbit_per_eV_per_atom": 1.05, "dimensions_of_bonding": 3, "is_polar": false, "nearest_neighbours_Å": {"Co–Co": 2.55, "Zr–Co": 2.66, "Zr–Pt": 2.9}, "neighbours": {"Zr1": "4 Co at 2.66 Å, 8 Zr at 3.13 Å and 2 Pt at 3.19 Å", "Zr2": "3 Co (1 at 2.68 and 2 at 2.71 Å), 2 Pt at 2.90 Å and 11 Zr at 3.13 to 3.62 Å", "Co": "1 Co at 2.55 Å and 8 Zr (2 at 2.66, 2 at 2.68 and 4 at 2.71 Å)", "Pt": "10 Zr (8 at 2.90 and 2 at 3.19 Å)"}, "lowest_mixture_of_other_formulas": [{"formula": "ZrCo", "space_group": "Pm-3m", "share_of_atoms": 0.5, "formation_energy_eV_per_atom": -0.318, "structure_is_from": "the Materials Project"}, {"formula": "Zr3Pt", "space_group": "I-42m", "share_of_atoms": 0.5, "formation_energy_eV_per_atom": -0.63, "structure_is_from": "our own calculations"}], "energy_above_that_mixture_meV_per_atom": 68}, "structure": {"cell": {"a": 6.81, "c": 12.764}, "sites": [["Zr", "4c", 0, 0, 0], ["Zr", "16l", 0.163, 0.663, 0.1419], ["Co", "8h", 0.3678, 0.8678, 0], ["Pt", "4a", 0, 0, 0.25]], "relaxed_in": "r²SCAN", "before_relaxation": {"source": "a calculated one from the Alexandria database", "space_group": "I4/mcm", "cell": {"a": 6.786, "c": 13.052}, "sites": [["Zr", "4c", 0, 0, 0], ["Zr", "16l", 0.1641, 0.6641, 0.1435], ["Co", "8h", 0.3687, 0.8687, 0], ["Pt", "4a", 0, 0, 0.25]]}}, "notes_on_the_results": {"notes": ["No lower state came from starting with parallel or opposed spins. The first, coarse run had moments, which died in the relaxation."]}, "run_times": {"relaxation_and_ground_state": ["The learned potential PET-OMat, first guess at the structure, which DFT may not use (16 atoms): 6 s on 4 vCPUs (AMD EPYC).", "r²SCAN single point, 7 runs (16 atoms): from 8 s (147 k-points, light settings) to 19 s (147 k-points, spin-polarised, light settings) on 4 vCPUs (AMD EPYC), summing to 99 s.", "r²SCAN single point, 5 runs (spin-polarised, light settings): from 14 s (16 atoms, 147 k-points) to 1.8 min (32 atoms, 72 k-points) on 16 vCPUs (Intel Xeon), summing to 4.0 min.", "r²SCAN relaxation, 2 runs (16 atoms, 147 k-points, spin-polarised, 9 steps): 47 to 65 s each on 16 vCPUs (Intel Xeon).", "r²SCAN single point with band energies (16 atoms, 147 k-points, bands at 90 k-points): 17 s on 16 vCPUs (Intel Xeon).", "r²SCAN single point with density of states (16 atoms, 75 k-points, 600-point k-mesh for the density of states): 16 s on 16 vCPUs (Intel Xeon).", "r²SCAN+SOC single point with density of states (16 atoms, 75 k-points, 600-point k-mesh for the density of states): 43 s on 16 vCPUs (Intel Xeon).", "Together these used 2.0 vCPU-hours."]}}